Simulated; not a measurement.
{"step": "Co(Me-amd)2* → Co(CH3NC(CH3)NCH2)(Me-amd)* + H*", "covered_by": "I*, 6 in the cell, or 3.8 a nm²", "abbreviations": {"Me-amd": "N,N'-dimethylacetamidinate, C4H9N2"}, "face": "CoSi(100)", "about": "Part of a network of reactions for the thermal atomic layer deposition of CoSi on itself. The slab was cut from the crystal at rev-vdW-DF2's lattice (a = 4.419 Å), and is 7.5 Å thick, with its lowest 50% of atoms held and Co and Si outermost. In rev-vdW-DF2 it had the lowest surface energy, by only 1 to 3%, of 29 endings of 6 low-index faces that aren't polar, each in its smallest cell, at chemical potentials midway between those of the film's equilibria with its two neighbouring solids. In rev-vdW-DF2's tests of this slab with Cl, CO and an adatom, a finer k-mesh than the energies' moved an energy of adsorption by up to 0.008 eV (0.5%), a wider cell (where the site was the same) by 0.005 eV (0.3%), and more held layers by 0.01 eV (0.7%), where the percentages are of those energies' mean size. The clean slab has no moment in rev-vdW-DF2, but r²SCAN+rVV10 has a magnetic state that is 20 meV an atom lower, which isn't used.", "method": "Plane-wave PAW DFT in our DFT code. rev-vdW-DF2 made the structures and vibrations, from starts that learned potentials proposed, and r²SCAN+rVV10, optB88-vdW and RPBE are single points on those structures. optB88-vdW is close kin to rev-vdW-DF2, so their agreement shows little. RPBE has no dispersion, so it binds large fragments too weakly, to the slab and to each other. A star marks what is adsorbed. Energies are electronic, with no zero-point energy unless they say so. PET-MAD ran with D3 dispersion. The slab is Co64Si64, with its lowest 64 atoms held, in a cell of 1.56 nm² by 27.5 Å, with a dipole correction. Its k-mesh is 2×2 shifted for structures and 2×2 shifted for energies, which are extrapolated from a Gaussian smearing of 0.2 eV. Each energy had a search for lower electronic states. rev-vdW-DF2's also tested for a magnet, and the other methods have spin only where it found one. In a bond or a structure the slab's atoms are marked (s) and the layer's (l), and z is from the slab's highest atom under the layer alone. Atoms count as bonded within 1.22 times the sum of their covalent radii plus 0.1 Å, and hollows of different stacking aren't told apart. Wavenumbers are with the slab held still, so by the reduced mass the stretch of a bond to one of its atoms is too low, by up to about half where that atom is much the lighter. The layer is held still too, so the stretch of a heavy atom's bond to one of its light atoms can be several times too low. The layer's copies are spectators, and whatever the equation names is added to them. Every structure has that same count, which stay whole on the slab but are arranged anew, and its energy is taken against the layer alone, as its own search arranged it, which needn't be the lowest way. What is added can squeeze the spectators into the rest of a small cell, which can cost more than on a wide face at this coverage. Only a metal atom that is added, bare or in a complex, may bond to spectators, and not if one of its ligands is their like. Any other bond to one counts as another species, and so as another step. Whether such a layer would form, or last at a process's temperature, isn't tested here. Each reactant and product is at its lowest found, in a cell of its own with the whole layer. But Co(Me-amd)2* was sought by landing the free molecule, so a lower form may lie behind a barrier. A path may pass through such a form, and the values still count from the given one.", "the_layer_alone_in_rev-vdW-DF2": {"copies_by_their_bonds": {"I to 1 Co and 1 Si": 6}}, "search": "The learned potential PET-MAD began 18 scans and 40 guesses with the bonds half made, tried tops in 64 further arrangements of the spectators, and refined the lowest. A further search put DFT's top on the clean face among the spectators. Another search began from a low pose of Co(Me-amd)2* that DFT had relaxed. DFT tried only the lowest few paths, and a lower one may exist. Moves between sites, of the spectators too, are taken to be faster than the step.", "known_errors": ["Against 15 barriers of small molecules on Ru, Rh, Ir and NiAl, derived from measurements (three are those of functionals that match molecular beams, one of them RPBE), the mean absolute error was 0.41 eV (46% of the mean size) in rev-vdW-DF2, 0.50 (55%) in r²SCAN+rVV10, 0.35 (39%) in optB88-vdW and 0.16 (18%) in RPBE. On average rev-vdW-DF2 put the 7 from the gas 0.56 eV (77%) too low, the 5 splittings on the surface 0.29 eV (31%) too low and the 3 recombinations 0.28 eV (22%) too high. In rev-vdW-DF2, 29 differences between them of over 0.2 eV (0.87 on average) were 58% off, and 86% had the right sign. So rev-vdW-DF2 missed our pass mark (0.2 eV and 25%, with differences under 50% off and 85% right in sign). RPBE met it. Trends between faces are barely tested. No measured case had a halogen, a precursor or a large ligand, or was on Mo or a silicide.", "In all 26 whole reactions that were checked against tabulated enthalpies (of metal halides, carbonyls and RuO₄), all four methods put the way from the gaseous precursor to the film too far uphill, by a mean 1.6 to 1.9 eV a molecule (47% to 57% of the mean size). Their spread doesn't show this error, and how it's shared among the steps is unknown.", "That check is of clean faces. Among spectators only two values were checked, water's binding among O on Ru and CO's barrier to burning among O on Rh (with 0.44 of a layer, against the measured 0.5), and the mean absolute error was 0.18 eV (20% of the mean size) in rev-vdW-DF2, 0.33 (37%) in r²SCAN+rVV10, 0.18 (21%) in optB88-vdW and 0.27 (30%) in RPBE. These are too few for a pass.", "A lower arrangement may exist. A fragment that is no step's reactant has seldom had such a start.", "Of 161 random states and tops on covered faces, a search twice as long from another seed found one lower by over 0.1 eV for 29 (18%), by 1.12 eV at most, and only a higher one for 25. It found one for 1 of the 2 that had none.", "In 14 random cases with no spin in the narrower cells, VASP's r²SCAN+rVV10 gave the saddles' heights over their two ends within 0.008 eV of this program's on average (1.0% of their mean size), and 0.04 eV at worst."], "outcome": "The top is a saddle that was converged on DFT's forces, with a negative curvature along its mode. DFT relaxations from its two sides gave the structures before and after it. Those could stop at 0.05 eV/Å, so either may be a shelf and no true minimum.", "top_above_the_reactants_eV": {"covered": {"rev-vdW-DF2": 1.17, "r²SCAN+rVV10": 1.19, "optB88-vdW": 1.24, "RPBE": 1.45, "range": "0.28 eV, 22% of their mean size (0.07 eV without RPBE)"}, "clean": {"rev-vdW-DF2": 0.71, "r²SCAN+rVV10": 0.68, "optB88-vdW": 0.87, "RPBE": 1.04}}, "top_above_the_free_molecule_eV": {"covered": {"rev-vdW-DF2": -3.61, "r²SCAN+rVV10": -3.63, "optB88-vdW": -3.74, "RPBE": 0.16, "range": "3.90 eV, 140% of their mean size (0.13 eV without RPBE)", "signs": "differ, but only by RPBE's"}, "clean": {"rev-vdW-DF2": -4.14, "r²SCAN+rVV10": -4.3, "optB88-vdW": -4.03, "RPBE": -1.39}}, "rise_of_the_top_from_the_clean_face_eV": {"rev-vdW-DF2": 0.53, "r²SCAN+rVV10": 0.67, "optB88-vdW": 0.29, "RPBE": 1.56, "range": "1.27 eV, 167% of their mean size (0.38 eV without RPBE)", "signs": "agree"}, "entrance": "PET-MAD pressed the molecule through the layer onto the slab and lifted it off in several ways, and DFT relaxed only the highest point of the lowest one or two, with the height of its centre held and springs that keep its bonds from stretching far, which can raise it. A point whose layer then moved by over 0.8 Å is passed over, so the easiest way in may be lower. It lay 3.4 Å from the slab, and at -1.18 eV against the free molecule in rev-vdW-DF2. So no clear barrier over the gas was seen, but the potential may hide one further in.", "rates": {"about": "By transition-state theory, at kT/h over the highest in free energy of the top and the two sides, with no tunnelling, diffusion or count of equivalent paths. Where two fragments meet, a constant is per site, and is to be multiplied by both coverages. The adsorbate's atoms vibrate harmonically on a rigid slab, with imaginary modes and those under 50 cm⁻¹ raised to that, which understates the entropy of what is loosely bound. They leave out the layer's own vibrations and the entropy of its arrangements. The products apart have no energy here, so no rise to them is counted.", "°C": [200, 300, 400], "forward": {"rev-vdW-DF2_zero_point_change_to_the_top_eV": -0.19, "rev-vdW-DF2_prefactor_over_the_top_at_300_°C_per_s": "3.6e+12", "log10_rate_constant_per_s": {"rev-vdW-DF2": [2.1, 4.0, 5.3], "r²SCAN+rVV10": [1.9, 3.8, 5.2], "optB88-vdW": [1.3, 3.3, 4.8], "RPBE": [-0.9, 1.5, 3.2], "range": [3.0, 2.5, 2.1], "range_without_RPBE": [0.8, 0.7, 0.5]}}, "from_the_gas": {"about": "Of an ideal gas that is trapped at every collision, and then either leaves or takes this step, on 15 sites a nm². It assumes a free way to where the path begins, which may be a ready hole in the layer, so the real chance may be orders of magnitude lower.", "collisions_per_site_and_s_at_10_Pa": [5300.0, 4800.0, 4500.0], "log10_chance_per_collision_if_the_way_in_is_free": {"rev-vdW-DF2": [0.0, 0.0, 0.0], "r²SCAN+rVV10": [0.0, 0.0, 0.0], "optB88-vdW": [0.0, 0.0, 0.0], "RPBE": [-13.7, -13.4, -13.2], "range": [13.7, 13.4, 13.2], "range_without_RPBE": [0.0, 0.0, 0.0]}}}, "in_rev-vdW-DF2": {"apart": {"Co(Me-amd)2*": "Co to 3 Co and 2 Si; N to 1 Co (×2); N to 1 Si"}, "along_the_path": {"before": {"eV_against_the_top_on_the_structures_mesh": -1.14, "parting_C13–H14_Å": 1.1, "bonded": "Co to 3 Co and 2 Si; N to 1 Co (×2); N to 1 Si"}, "top": {"eV_against_the_top_on_the_structures_mesh": 0.0, "parting_C13–H14_Å": 1.73, "bonded": "Co to 3 Co and 2 Si; N to 1 Co (×2); H to 1 Co; N to 1 Si"}, "after": {"eV_against_the_top_on_the_structures_mesh": -0.36, "parting_C13–H14_Å": 2.79, "bonded": "Co to 3 Co and 2 Si; N to 1 Co (×2); H to 1 Co and 1 Si; N to 1 Si"}}, "at_the_top": {"bonds_to_the_slab_Å": {"Co1–Si(s)": [2.2, 2.22], "Co1–Co(s)": [2.56, 2.64, 2.66], "N12–Co(s)": [1.94], "H14–Co(s)": [1.64], "N21–Si(s)": [1.86], "N27–Co(s)": [1.96]}, "own_bonds_Å": {"Co1–N6": 1.89, "C2–N6": 1.47, "N6–C7": 1.31, "C7–C8": 1.5, "C7–N12": 1.39, "N12–C13": 1.34, "C17–N21": 1.46, "N21–C22": 1.33, "C22–C23": 1.5, "Co1–N27": 2.17, "C22–N27": 1.37, "N27–C28": 1.48}, "bader_charge_e": -0.75, "bader_charges_e": {"Co1": 0.13, "C2": 0.3, "N6": -1.09, "C7": 0.97, "C8": 0.01, "N12": -1.13, "C13": 0.47, "C17": 0.31, "N21": -1.4, "C22": 0.97, "C23": 0.02, "N27": -1.08, "C28": 0.29}, "work_function_eV": {"the_layer_alone": 5.19, "with_it": 4.39}, "wavenumbers_cm-1": "649i 58 85 102 119 126 154 169 171 182 186 189 209 211 228 245 254 264 272 288 309 323 347 362 377 385 412 431 449 525 530 557 563 608 616 630 735 813 817 853 946 965 999 1003 1010 1047 1059 1077 1084 1100 1106 1127 1135 1142 1165 1269 1315 1351 1353 1359 1367 1375 1396 1399 1409 1414 1420 1425 1428 1437 1446 1449 1450 1464 1504 1527 2915 2920 2932 2938 2959 2980 2990 2995 2999 3014 3020 3037 3048 3056 3080 3093 3108", "to_the_nearest_spectators_Å": ["H14–I(l) 2.73", "H3–I(l) 2.84", "H18–I(l) 2.88"], "structure_Å": "Co1 0.00 0.00 1.11; C2 -0.36 0.92 3.74; H3 -0.60 1.97 3.98; H4 -0.02 0.40 4.65; H5 -1.29 0.47 3.38; N6 0.65 0.84 2.68; C7 1.81 1.43 2.87; C8 2.15 2.20 4.11; H9 1.25 2.50 4.66; H10 2.70 3.12 3.85; H11 2.79 1.60 4.78; N12 2.77 1.26 1.89; C13 4.05 1.54 2.18; H14 4.57 2.81 1.12; H15 4.34 1.96 3.14; H16 4.80 0.95 1.64; C17 -4.36 -1.72 2.63; H18 -4.60 -2.76 2.89; H19 -4.38 -1.08 3.53; H20 -5.13 -1.35 1.95; N21 -3.07 -1.65 1.94; C22 -1.94 -1.92 2.59; C23 -1.96 -2.30 4.04; H24 -1.64 -3.35 4.14; H25 -1.25 -1.68 4.61; H26 -2.95 -2.20 4.48; N27 -0.75 -1.87 1.92; C28 0.41 -2.42 2.66; H29 0.61 -1.85 3.58; H30 1.30 -2.35 2.02; H31 0.26 -3.48 2.92; Co(s) -1.53 0.22 -0.93; Si(s) 0.69 -0.72 -0.85; Si(s) 0.05 1.92 0.01; Co(s) 2.31 0.78 0.06; Co(s) -0.79 -2.26 0.00; Co(s) 5.29 3.89 0.12; Si(s) -3.00 -1.27 0.12; I(l) 5.82 4.85 2.43; I(l) -0.69 4.34 2.42; I(l) -3.53 -5.40 2.47"}}, "notes": ["Each method takes the free molecule at its own lowest spin, with 1 unpaired electron in rev-vdW-DF2, but 3 in r²SCAN+rVV10. On the surface they all began from rev-vdW-DF2's spin, so one that favours another may bind it too weakly, by up to several tenths of an eV.", "The two faces' tops are bound in unlike ways, so their difference includes a change of path."], "doubts": ["Some of these results are doubtful; see the notes after them."], "notes_on_the_results": {"doubts": ["Co(Me-amd)2* has a moment, but r²SCAN+rVV10 would make the whole slab a magnet. So that method ran without spin, and its energy includes rev-vdW-DF2's change with spin, of -0.04 eV.", "Co(Me-amd)2* on the clean face has a moment, but r²SCAN+rVV10 would make the whole slab a magnet. So that method ran without spin, and its energy includes rev-vdW-DF2's change with spin, of -0.06 eV.", "The clean face's top has a moment, but r²SCAN+rVV10 would make the whole slab a magnet. So that method ran without spin, and its energy includes rev-vdW-DF2's change with spin, of -0.00 eV."]}, "run_times": ["a search for a fragment's layers with the learned potential PET-MAD (144 atoms): 2,284 s on 16 vCPUs (AMD EPYC).", "anneals by molecular dynamics, and relaxations with a learned potential, and not DFT (134 atoms): 41 s on one shared H100.", "relaxations with a learned potential, and not DFT (134 atoms): 2 s on one shared H100.", "rev-vdW-DF2 relaxation of a slab in our DFT code, 5 runs (134 atoms): 81 to 299 s each on 16 vCPUs (AMD EPYC, Intel Xeon).", "rev-vdW-DF2 single point on a slab in our DFT code, with a search for lower electronic states, 4 runs (134 to 165 atoms): 124 to 4,796 s each on 16 vCPUs (Intel Xeon).", "a search for a fragment's poses with the learned potential PET-MAD (159 atoms): 3,220 s on 16 vCPUs (AMD EPYC).", "a search for a step's saddles with the learned potential PET-MAD, 4 runs (159 to 165 atoms): 690 to 4,866 s each on 16 vCPUs (AMD EPYC, Intel Xeon).", "a search for a fragment's poses among spectators with the learned potential PET-MAD (165 atoms): 3,376 s on 16 vCPUs (Intel Xeon).", "rev-vdW-DF2 search for a saddle and its ends in our DFT code, with the learned potential PET-MAD choosing the steps, 2 runs (165 atoms): 2,100 to 4,407 s each on 16 vCPUs (AMD EPYC, Intel Xeon).", "r²SCAN+rVV10 single point on a slab in our DFT code, with a search for lower electronic states, 2 runs (134 to 165 atoms): 284 to 298 s each on 16 vCPUs (AMD EPYC, Intel Xeon).", "optB88-vdW single point on a slab in our DFT code, with a search for lower electronic states, 2 runs (134 to 165 atoms): 77 to 154 s each on 16 vCPUs (AMD EPYC, Intel Xeon).", "RPBE single point on a slab in our DFT code, with a search for lower electronic states, 2 runs (134 to 165 atoms): 57 to 64 s each on 16 vCPUs (AMD EPYC).", "rev-vdW-DF2 force constants of an adsorbate by finite differences in our DFT code, 6 runs (165 atoms): 953 to 1,607 s each on 16 vCPUs (AMD EPYC, Intel Xeon)."]}